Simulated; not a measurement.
{"material": "amorphous Nb₀.₆Si₀.₄O₁.₉₇N₀.₂₂ on GaN", "family": "amorphous insulators on GaN and silicon carbide", "design": {"channel": "GaN", "host": "Nb", "guest": "Si", "share": 0.4, "nitrogen": 0.1}, "what": "one periodic stack of amorphous Nb₀.₆Si₀.₄O₁.₉₇N₀.₂₂ and GaN(0001), with two interfaces", "formula": "Ga120Nb21H18N129O76Si14", "method": "Quenched from the melt with the learned potential PET-MAD, and partly relaxed in r²SCAN with the channel's inner planes held. The barriers use this stack's line-up, HSE06 edges for the channel, and dielectric-dependent PBE0 edges for the vibrating glass. The channel is two mirrored halves, whose backs are capped with hydrogen and face each other across a gap.", "check_against_measurements": {"summary": "Barriers for holes were compared with 18 photoemission values from three groups, mostly of simple oxides on GaN. A change of insulator within one group's values was 0.63 eV off, against 1.03 eV for predicting no change, but among the metal oxides alone it was hardly better than predicting no change. Barriers for electrons failed the same check (1.6 eV off, no better than no change), and oxynitrides, the interface's own dipole and the other properties are unchecked.", "properties": {"barrier for holes": {"bar": "missed, with an error in a change of 0.63 eV, where 0.5 was allowed and predicting no change gives 1.03", "least_change_taken_as_resolved": "0.65 eV"}}, "failed": {"barrier for electrons": "an error in a change of 1.63 eV, against a bar of 0.50 and 1.60 for predicting no change"}}, "known_limit": "Against 12 measured cases on GaN and SiC, ten of this method's conduction edges were within about 0.8 eV, as often high as low. MgO's was about 3 eV too low, and that of an oxide of Al and Ti 1.5 eV too high. So a change in the barrier for electrons between insulators was no better than predicting none.", "caveats": ["By our own rule, a cell is partly crystallised if its cations' strongest Bragg peak is over half a perfect crystal's. Glassy ones have 0.15 to 0.4 of it, and some lie between.", "The hybrid's gaps of these glasses can miss those of real films by about 2 eV either way. Silica's is 9.9 eV against a measured 8.9 (Afanas'ev and Stesmans, 2000), and MgO's barriers on GaN are 2.3 eV for holes and 0.1 for electrons, against a measured 1.2 and 2.8 (Supardan and colleagues, 2019)."], "quench_ps": 13.8, "partly_crystallised": false, "strongest_bragg_peak_of_the_cations": 0.221, "barriers_ev": {"electrons": 0.786, "holes": 1.359}, "r2scan_gap_at_one_k_point_ev": 2.325, "largest_force_left_ev_angstrom": 0.065, "structure_from_learned_potential": {"lattice_angstrom": [[9.567, 5.524, 0.0], [-9.567, 5.524, 0.0], [0.0, 0.0, 49.565]], "sites_fractional": [["Ga", 0.0001, 0.5068, 0.566], ["Ga", 0.1695, 0.8354, 0.5649], ["Ga", 0.9944, 0.0062, 0.5695], ["Ga", 0.1662, 0.3335, 0.5646], ["Ga", 0.3308, 0.668, 0.5655], ["Ga", 0.3427, 0.1702, 0.5682], ["Ga", 0.4988, 0.5075, 0.5673], ["Ga", 0.6673, 0.84, 0.5654], ["Ga", 0.5024, 0.0038, 0.5633], ["Ga", 0.668, 0.3406, 0.5657], ["Ga", 0.8304, 0.6677, 0.5661], ["Ga", 0.8295, 0.1686, 0.5636], ["N", 0.1667, 0.6689, 0.5519], ["N", 0.3331, 0.0021, 0.5526], ["N", 0.169, 0.165, 0.5555], ["N", 0.333, 0.5023, 0.5529], ["N", 0.4997, 0.8332, 0.5524], ["N", 0.4995, 0.3422, 0.5538], ["N", 0.6656, 0.6707, 0.5537], ["N", 0.8331, 0.0016, 0.5517], ["N", 0.6639, 0.173, 0.5518], ["N", 0.8336, 0.5049, 0.5525], ["N", 0.0001, 0.8387, 0.5555], ["N", 0.0, 0.3381, 0.5537], ["Ga", 0.1667, 0.6667, 0.5132], ["Ga", 0.333, 0.0006, 0.5134], ["Ga", 0.167, 0.1651, 0.5148], ["Ga", 0.3342, 0.5006, 0.5136], ["Ga", 0.5001, 0.8327, 0.5133], ["Ga", 0.4995, 0.3345, 0.5143], ["Ga", 0.6662, 0.6668, 0.5139], ["Ga", 0.8337, 0.9995, 0.5133], ["Ga", 0.6662, 0.1678, 0.513], ["Ga", 0.8333, 0.5005, 0.5135], ["Ga", 0.9998, 0.8346, 0.5147], ["Ga", 0.0002, 0.3345, 0.5137], ["N", 0.0, 0.5, 0.5008], ["N", 0.1667, 0.8333, 0.5008], ["N", 0.0, 0.0, 0.5008], ["N", 0.1667, 0.3333, 0.5008], ["N", 0.3333, 0.6667, 0.5008], ["N", 0.3333, 0.1667, 0.5008], ["N", 0.5, 0.5, 0.5008], ["N", 0.6667, 0.8333, 0.5008], ["N", 0.5, 0.0, 0.5008], ["N", 0.6667, 0.3333, 0.5008], ["N", 0.8333, 0.6667, 0.5008], ["N", 0.8333, 0.1667, 0.5008], ["Ga", 0.0, 0.5, 0.4613], ["Ga", 0.1667, 0.8333, 0.4613], ["Ga", 0.0, 0.0, 0.4613], ["Ga", 0.1667, 0.3333, 0.4613], ["Ga", 0.3333, 0.6667, 0.4613], ["Ga", 0.3333, 0.1667, 0.4613], ["Ga", 0.5, 0.5, 0.4613], ["Ga", 0.6667, 0.8333, 0.4613], ["Ga", 0.5, 0.0, 0.4613], ["Ga", 0.6667, 0.3333, 0.4613], ["Ga", 0.8333, 0.6667, 0.4613], ["Ga", 0.8333, 0.1667, 0.4613], ["N", 0.1667, 0.6667, 0.4484], ["N", 0.3333, 1.0, 0.4484], ["N", 0.1667, 0.1667, 0.4484], ["N", 0.3333, 0.5, 0.4484], ["N", 0.5, 0.8333, 0.4484], ["N", 0.5, 0.3333, 0.4484], ["N", 0.6667, 0.6667, 0.4484], ["N", 0.8333, 1.0, 0.4484], ["N", 0.6667, 0.1667, 0.4484], ["N", 0.8333, 0.5, 0.4484], ["N", 0.0, 0.8333, 0.4484], ["N", 1.0, 0.3333, 0.4484], ["Ga", 0.1667, 0.6667, 0.4089], ["Ga", 0.3333, 1.0, 0.4089], ["Ga", 0.1667, 0.1667, 0.4089], ["Ga", 0.3333, 0.5, 0.4089], ["Ga", 0.5, 0.8333, 0.4089], ["Ga", 0.5, 0.3333, 0.4089], ["Ga", 0.6667, 0.6667, 0.4089], ["Ga", 0.8333, 1.0, 0.4089], ["Ga", 0.6667, 0.1667, 0.4089], ["Ga", 0.8333, 0.5, 0.4089], ["Ga", 0.0, 0.8333, 0.4089], ["Ga", 1.0, 0.3333, 0.4089], ["N", 0.0, 0.5, 0.396], ["N", 0.1667, 0.8333, 0.396], ["N", 0.0, 0.0, 0.396], ["N", 0.1667, 0.3333, 0.396], ["N", 0.3333, 0.6667, 0.396], ["N", 0.3333, 0.1667, 0.396], ["N", 0.5, 0.5, 0.396], ["N", 0.6667, 0.8333, 0.396], ["N", 0.5, 0.0, 0.396], ["N", 0.6667, 0.3333, 0.396], ["N", 0.8333, 0.6667, 0.396], ["N", 0.8333, 0.1667, 0.396], ["Ga", 0.0, 0.5, 0.3565], ["Ga", 0.1667, 0.8333, 0.3565], ["Ga", 0.0, 0.0, 0.3565], ["Ga", 0.1667, 0.3333, 0.3565], ["Ga", 0.3333, 0.6667, 0.3565], ["Ga", 0.3333, 0.1667, 0.3565], ["Ga", 0.5, 0.5, 0.3565], ["Ga", 0.6667, 0.8333, 0.3565], ["Ga", 0.5, 0.0, 0.3565], ["Ga", 0.6667, 0.3333, 0.3565], ["Ga", 0.8333, 0.6667, 0.3565], ["Ga", 0.8333, 0.1667, 0.3565], ["N", 0.1667, 0.6667, 0.3436], ["N", 0.3333, 1.0, 0.3436], ["N", 0.1667, 0.1667, 0.3436], ["N", 0.3333, 0.5, 0.3436], ["N", 0.5, 0.8333, 0.3436], ["N", 0.5, 0.3333, 0.3436], ["N", 0.6667, 0.6667, 0.3436], ["N", 0.8333, 1.0, 0.3436], ["N", 0.6667, 0.1667, 0.3436], ["N", 0.8333, 0.5, 0.3436], ["N", 0.0, 0.8333, 0.3436], ["N", 1.0, 0.3333, 0.3436], ["H", 0.3333, 1.0, 0.323], ["H", 0.1667, 0.1667, 0.323], ["H", 0.3333, 0.5, 0.323], ["H", 0.5, 0.8333, 0.323], ["H", 0.6667, 0.6667, 0.323], ["H", 0.6667, 0.1667, 0.323], ["H", 0.8333, 0.5, 0.323], ["H", 0.0, 0.8333, 0.323], ["H", 1.0, 0.3333, 0.323], ["Ga", 0.0024, 0.5052, 0.0007], ["Ga", 0.171, 0.8364, 0.0013], ["Ga", 0.9986, 0.0014, 0.9984], ["Ga", 0.1684, 0.3354, 0.0017], ["Ga", 0.3371, 0.6692, 0.0008], ["Ga", 0.336, 0.1668, 0.9995], ["Ga", 0.508, 0.5004, 0.9999], ["Ga", 0.6694, 0.8367, 0.0011], ["Ga", 0.4998, 0.9971, 0.0017], ["Ga", 0.6705, 0.3329, 0.9987], ["Ga", 0.836, 0.6685, 0.0004], ["Ga", 0.8344, 0.1657, 0.9998], ["N", 0.1699, 0.6679, 0.0139], ["N", 0.3348, 0.0015, 0.0137], ["N", 0.1676, 0.1671, 0.012], ["N", 0.3406, 0.5022, 0.0127], ["N", 0.5013, 0.8321, 0.0141], ["N", 0.5036, 0.3315, 0.0127], ["N", 0.6708, 0.6699, 0.013], ["N", 0.8366, 0.0039, 0.014], ["N", 0.6678, 0.1653, 0.0124], ["N", 0.8338, 0.5001, 0.0134], ["N", 0.0029, 0.8377, 0.0127], ["N", 0.9983, 0.3351, 0.0127], ["Ga", 0.1671, 0.6668, 0.0528], ["Ga", 0.3334, 0.0004, 0.0527], ["Ga", 0.1665, 0.1658, 0.0518], ["Ga", 0.3352, 0.5008, 0.0522], ["Ga", 0.5003, 0.833, 0.0529], ["Ga", 0.5006, 0.3328, 0.052], ["Ga", 0.6674, 0.6672, 0.0523], ["Ga", 0.8342, 0.0008, 0.0526], ["Ga", 0.6672, 0.1669, 0.052], ["Ga", 0.8331, 0.4998, 0.0524], ["Ga", 0.0002, 0.8343, 0.0521], ["Ga", 0.9991, 0.3333, 0.0523], ["N", 0.0, 0.5, 0.0653], ["N", 0.1667, 0.8333, 0.0653], ["N", 0.0, 0.0, 0.0653], ["N", 0.1667, 0.3333, 0.0653], ["N", 0.3333, 0.6667, 0.0653], ["N", 0.3333, 0.1667, 0.0653], ["N", 0.5, 0.5, 0.0653], ["N", 0.6667, 0.8333, 0.0653], ["N", 0.5, 0.0, 0.0653], ["N", 0.6667, 0.3333, 0.0653], ["N", 0.8333, 0.6667, 0.0653], ["N", 0.8333, 0.1667, 0.0653], ["Ga", 0.0, 0.5, 0.1048], ["Ga", 0.1667, 0.8333, 0.1048], ["Ga", 0.0, 0.0, 0.1048], ["Ga", 0.1667, 0.3333, 0.1048], ["Ga", 0.3333, 0.6667, 0.1048], ["Ga", 0.3333, 0.1667, 0.1048], ["Ga", 0.5, 0.5, 0.1048], ["Ga", 0.6667, 0.8333, 0.1048], ["Ga", 0.5, 0.0, 0.1048], ["Ga", 0.6667, 0.3333, 0.1048], ["Ga", 0.8333, 0.6667, 0.1048], ["Ga", 0.8333, 0.1667, 0.1048], ["N", 0.1667, 0.6667, 0.1177], ["N", 0.3333, 1.0, 0.1177], ["N", 0.1667, 0.1667, 0.1177], ["N", 0.3333, 0.5, 0.1177], ["N", 0.5, 0.8333, 0.1177], ["N", 0.5, 0.3333, 0.1177], ["N", 0.6667, 0.6667, 0.1177], ["N", 0.8333, 1.0, 0.1177], ["N", 0.6667, 0.1667, 0.1177], ["N", 0.8333, 0.5, 0.1177], ["N", 0.0, 0.8333, 0.1177], ["N", 1.0, 0.3333, 0.1177], ["Ga", 0.1667, 0.6667, 0.1572], ["Ga", 0.3333, 1.0, 0.1572], ["Ga", 0.1667, 0.1667, 0.1572], ["Ga", 0.3333, 0.5, 0.1572], ["Ga", 0.5, 0.8333, 0.1572], ["Ga", 0.5, 0.3333, 0.1572], ["Ga", 0.6667, 0.6667, 0.1572], ["Ga", 0.8333, 1.0, 0.1572], ["Ga", 0.6667, 0.1667, 0.1572], ["Ga", 0.8333, 0.5, 0.1572], ["Ga", 0.0, 0.8333, 0.1572], ["Ga", 1.0, 0.3333, 0.1572], ["N", 0.0, 0.5, 0.1701], ["N", 0.1667, 0.8333, 0.1701], ["N", 0.0, 0.0, 0.1701], ["N", 0.1667, 0.3333, 0.1701], ["N", 0.3333, 0.6667, 0.1701], ["N", 0.3333, 0.1667, 0.1701], ["N", 0.5, 0.5, 0.1701], ["N", 0.6667, 0.8333, 0.1701], ["N", 0.5, 0.0, 0.1701], ["N", 0.6667, 0.3333, 0.1701], ["N", 0.8333, 0.6667, 0.1701], ["N", 0.8333, 0.1667, 0.1701], ["Ga", 0.0, 0.5, 0.2096], ["Ga", 0.1667, 0.8333, 0.2096], ["Ga", 0.0, 0.0, 0.2096], ["Ga", 0.1667, 0.3333, 0.2096], ["Ga", 0.3333, 0.6667, 0.2096], ["Ga", 0.3333, 0.1667, 0.2096], ["Ga", 0.5, 0.5, 0.2096], ["Ga", 0.6667, 0.8333, 0.2096], ["Ga", 0.5, 0.0, 0.2096], ["Ga", 0.6667, 0.3333, 0.2096], ["Ga", 0.8333, 0.6667, 0.2096], ["Ga", 0.8333, 0.1667, 0.2096], ["N", 0.1667, 0.6667, 0.2225], ["N", 0.3333, 1.0, 0.2225], ["N", 0.1667, 0.1667, 0.2225], ["N", 0.3333, 0.5, 0.2225], ["N", 0.5, 0.8333, 0.2225], ["N", 0.5, 0.3333, 0.2225], ["N", 0.6667, 0.6667, 0.2225], ["N", 0.8333, 1.0, 0.2225], ["N", 0.6667, 0.1667, 0.2225], ["N", 0.8333, 0.5, 0.2225], ["N", 0.0, 0.8333, 0.2225], ["N", 1.0, 0.3333, 0.2225], ["H", 0.3333, 1.0, 0.2431], ["H", 0.1667, 0.1667, 0.2431], ["H", 0.3333, 0.5, 0.2431], ["H", 0.5, 0.8333, 0.2431], ["H", 0.6667, 0.6667, 0.2431], ["H", 0.6667, 0.1667, 0.2431], ["H", 0.8333, 0.5, 0.2431], ["H", 0.0, 0.8333, 0.2431], ["H", 1.0, 0.3333, 0.2431], ["O", 0.329, 0.4824, 0.9202], ["Nb", 0.3678, 0.8611, 0.9365], ["O", 0.5012, 0.5554, 0.6063], ["O", 0.1695, 0.576, 0.8724], ["N", 0.3131, 0.6589, 0.604], ["O", 0.7364, 0.6312, 0.8568], ["O", 0.1975, 0.6199, 0.7507], ["O", 0.8658, 0.6634, 0.9638], ["O", 0.8591, 0.3071, 0.7898], ["O", 0.9338, 0.7971, 0.8241], ["O", 0.4044, 0.1641, 0.6026], ["N", 0.495, 0.3096, 0.9197], ["Si", 0.6531, 0.8983, 0.8987], ["Nb", 0.8258, 0.3133, 0.9366], ["O", 0.2179, 0.6791, 0.9192], ["N", 0.6169, 0.7896, 0.6933], ["O", 0.0172, 0.7132, 0.9201], ["O", 0.7893, 0.9707, 0.9187], ["Nb", 0.9884, 0.6897, 0.6227], ["Nb", 0.7563, 0.1973, 0.8686], ["O", 0.9211, 0.3922, 0.8745], ["Nb", 0.5217, 0.4127, 0.7744], ["N", 0.951, 0.6001, 0.6568], ["Si", 0.2438, 0.2296, 0.7867], ["O", 0.3494, 0.0091, 0.9221], ["O", 0.1751, 0.0835, 0.803], ["Nb", 0.9883, 0.9351, 0.7963], ["Si", 0.8789, 0.6592, 0.843], ["Nb", 0.678, 0.6821, 0.6254], ["N", 0.8967, 0.0356, 0.801], ["O", 0.7939, 0.851, 0.6485], ["O", 0.4885, 0.4786, 0.8757], ["Nb", 0.9872, 0.4666, 0.669], ["O", 0.6882, 0.5522, 0.789], ["O", 0.6184, 0.3087, 0.775], ["O", 0.3311, 0.7235, 0.7062], ["O", 0.6678, 0.6164, 0.6622], ["O", 0.0307, 0.4128, 0.9209], ["O", 0.9145, 0.5626, 0.7632], ["Si", 0.7432, 0.7724, 0.6779], ["O", 0.0172, 0.54, 0.9626], ["N", 0.1842, 0.3101, 0.8722], ["N", 0.7041, 0.3325, 0.9609], ["O", 0.9845, 0.6706, 0.8669], ["Nb", 0.3528, 0.837, 0.6213], ["O", 0.6945, 0.6025, 0.911], ["O", 0.908, 0.2149, 0.8422], ["O", 0.1916, 0.3515, 0.602], ["O", 0.143, 0.8453, 0.7315], ["O", 0.1232, 0.2668, 0.7792], ["Nb", 0.0259, 0.5824, 0.8955], ["Nb", 0.3287, 0.3506, 0.8963], ["O", 0.9618, 0.0032, 0.9623], ["Nb", 0.0916, 0.3959, 0.8572], ["O", 0.6872, 0.8529, 0.6046], ["O", 0.1837, 0.8166, 0.6029], ["Nb", 0.4931, 0.8405, 0.6845], ["Si", 0.8128, 0.0195, 0.6155], ["O", 0.4863, 0.961, 0.5999], ["O", 0.82, 0.2922, 0.6691], ["O", 0.9938, 0.5501, 0.6017], ["O", 0.3337, 0.1544, 0.9633], ["Si", 0.3763, 0.298, 0.6608], ["O", 0.057, 0.8755, 0.6384], ["Nb", 0.6463, 0.4569, 0.9369], ["O", 0.6721, 0.3609, 0.6021], ["Si", 0.0125, 0.6859, 0.9521], ["N", 0.3773, 0.2928, 0.6952], ["Nb", 0.968, 0.2338, 0.8035], ["Nb", 0.2983, 0.3127, 0.7245], ["O", 0.5131, 0.8706, 0.9155], ["Nb", 0.0417, 0.9357, 0.7187], ["Si", 0.193, 0.9787, 0.6558], ["O", 0.1599, 0.8149, 0.9638], ["O", 0.4393, 0.77, 0.6492], ["O", 0.5584, 0.4995, 0.9645], ["O", 0.0647, 0.5252, 0.7042], ["O", 0.1243, 0.4066, 0.8203], ["O", 0.1434, 0.9598, 0.6873], ["O", 0.7795, 0.063, 0.6453], ["O", 0.64, 0.2234, 0.8504], ["O", 0.8326, 0.4661, 0.9166], ["O", 0.7885, 0.1303, 0.5985], ["Nb", 0.2038, 0.5136, 0.9406], ["O", 0.5951, 0.1556, 0.6371], ["O", 0.8684, 0.8212, 0.7005], ["Si", 0.2145, 0.5789, 0.7197], ["O", 0.8573, 0.5266, 0.8239], ["O", 0.9704, 0.8853, 0.7596], ["O", 0.4676, 0.9624, 0.9655], ["O", 0.6232, 0.7548, 0.8848], ["O", 0.2429, 0.4494, 0.7186], ["O", 0.3454, 0.4237, 0.653], ["Si", 0.82, 0.9938, 0.9511], ["Si", 0.5453, 0.2516, 0.6206], ["N", 0.817, 0.6705, 0.6058], ["O", 0.132, 0.4781, 0.6477], ["O", 0.1119, 0.1256, 0.7235], ["O", 0.1658, 0.3798, 0.9662], ["O", 0.4805, 0.4681, 0.7428], ["O", 0.3033, 0.9213, 0.6517], ["O", 0.153, 0.8076, 0.79], ["O", 0.518, 0.3344, 0.645], ["O", 0.6817, 0.8717, 0.9653], ["O", 0.836, 0.1529, 0.9603], ["Nb", 0.2833, 0.4959, 0.6245], ["O", 0.3798, 0.3599, 0.8014], ["Si", 0.3545, 0.1554, 0.9315], ["Si", 0.6376, 0.6175, 0.8819], ["Si", 0.6989, 0.1399, 0.6575], ["O", 0.724, 0.194, 0.9091], ["O", 0.3277, 0.6774, 0.9631], ["O", 0.6773, 0.0005, 0.8734], ["O", 0.5999, 0.0418, 0.6823], ["Nb", 0.7959, 0.4456, 0.7896], ["O", 0.2551, 0.144, 0.6504], ["Nb", 0.1026, 0.7194, 0.7597], ["O", 0.2359, 0.1702, 0.9141], ["O", 0.9575, 0.0289, 0.6052], ["O", 0.3232, 0.2216, 0.7593]]}, "structure_after_r2scan": {"lattice_angstrom": [[9.567, 5.524, 0.0], [-9.567, 5.524, 0.0], [0.0, 0.0, 49.565]], "sites_fractional": [["Ga", 0.0002, 0.5049, 0.5656], ["Ga", 0.1702, 0.8332, 0.565], ["Ga", 0.9952, 0.004, 0.5694], ["Ga", 0.1667, 0.3318, 0.5645], ["Ga", 0.3308, 0.6656, 0.5657], ["Ga", 0.3439, 0.1684, 0.5685], ["Ga", 0.4988, 0.505, 0.5667], ["Ga", 0.6683, 0.8385, 0.5652], ["Ga", 0.5027, 0.0012, 0.5636], ["Ga", 0.6681, 0.3386, 0.5663], ["Ga", 0.831, 0.6659, 0.5656], ["Ga", 0.83, 0.1647, 0.565], ["N", 0.1675, 0.6674, 0.5518], ["N", 0.3342, 0.0006, 0.5528], ["N", 0.1701, 0.1636, 0.5554], ["N", 0.3328, 0.5004, 0.5527], ["N", 0.4999, 0.8313, 0.5524], ["N", 0.5001, 0.3396, 0.5537], ["N", 0.6661, 0.6692, 0.5533], ["N", 0.8343, 0.9999, 0.5517], ["N", 0.6654, 0.171, 0.5526], ["N", 0.833, 0.5023, 0.5524], ["N", 0.0014, 0.8371, 0.5553], ["N", 0.9996, 0.3352, 0.5539], ["Ga", 0.1669, 0.6667, 0.5132], ["Ga", 0.3332, 0.0005, 0.5136], ["Ga", 0.1672, 0.1649, 0.5149], ["Ga", 0.3339, 0.5005, 0.5135], ["Ga", 0.5001, 0.8325, 0.5133], ["Ga", 0.4997, 0.3342, 0.5143], ["Ga", 0.6663, 0.6668, 0.5138], ["Ga", 0.8339, 0.9997, 0.5133], ["Ga", 0.6667, 0.1678, 0.5135], ["Ga", 0.833, 0.5001, 0.5135], ["Ga", 0.0001, 0.8346, 0.5147], ["Ga", 0.9998, 0.3338, 0.5139], ["N", 0.0, 0.5, 0.5008], ["N", 0.1667, 0.8333, 0.5008], ["N", 0.0, 0.0, 0.5008], ["N", 0.1667, 0.3333, 0.5008], ["N", 0.3333, 0.6667, 0.5008], ["N", 0.3333, 0.1667, 0.5008], ["N", 0.5, 0.5, 0.5008], ["N", 0.6667, 0.8333, 0.5008], ["N", 0.5, 0.0, 0.5008], ["N", 0.6667, 0.3333, 0.5008], ["N", 0.8333, 0.6667, 0.5008], ["N", 0.8333, 0.1667, 0.5008], ["Ga", 0.0, 0.5, 0.4613], ["Ga", 0.1667, 0.8333, 0.4613], ["Ga", 0.0, 0.0, 0.4613], ["Ga", 0.1667, 0.3333, 0.4613], ["Ga", 0.3333, 0.6667, 0.4613], ["Ga", 0.3333, 0.1667, 0.4613], ["Ga", 0.5, 0.5, 0.4613], ["Ga", 0.6667, 0.8333, 0.4613], ["Ga", 0.5, 0.0, 0.4613], ["Ga", 0.6667, 0.3333, 0.4613], ["Ga", 0.8333, 0.6667, 0.4613], ["Ga", 0.8333, 0.1667, 0.4613], ["N", 0.1667, 0.6667, 0.4484], ["N", 0.3333, 1.0, 0.4484], ["N", 0.1667, 0.1667, 0.4484], ["N", 0.3333, 0.5, 0.4484], ["N", 0.5, 0.8333, 0.4484], ["N", 0.5, 0.3333, 0.4484], ["N", 0.6667, 0.6667, 0.4484], ["N", 0.8333, 1.0, 0.4484], ["N", 0.6667, 0.1667, 0.4484], ["N", 0.8333, 0.5, 0.4484], ["N", 0.0, 0.8333, 0.4484], ["N", 1.0, 0.3333, 0.4484], ["Ga", 0.1667, 0.6667, 0.4089], ["Ga", 0.3333, 1.0, 0.4089], ["Ga", 0.1667, 0.1667, 0.4089], ["Ga", 0.3333, 0.5, 0.4089], ["Ga", 0.5, 0.8333, 0.4089], ["Ga", 0.5, 0.3333, 0.4089], ["Ga", 0.6667, 0.6667, 0.4089], ["Ga", 0.8333, 1.0, 0.4089], ["Ga", 0.6667, 0.1667, 0.4089], ["Ga", 0.8333, 0.5, 0.4089], ["Ga", 0.0, 0.8333, 0.4089], ["Ga", 1.0, 0.3333, 0.4089], ["N", 0.0, 0.5, 0.396], ["N", 0.1667, 0.8333, 0.396], ["N", 0.0, 0.0, 0.396], ["N", 0.1667, 0.3333, 0.396], ["N", 0.3333, 0.6667, 0.396], ["N", 0.3333, 0.1667, 0.396], ["N", 0.5, 0.5, 0.396], ["N", 0.6667, 0.8333, 0.396], ["N", 0.5, 0.0, 0.396], ["N", 0.6667, 0.3333, 0.396], ["N", 0.8333, 0.6667, 0.396], ["N", 0.8333, 0.1667, 0.396], ["Ga", 0.0, 0.5, 0.3565], ["Ga", 0.1667, 0.8333, 0.3565], ["Ga", 0.0, 0.0, 0.3565], ["Ga", 0.1667, 0.3333, 0.3565], ["Ga", 0.3333, 0.6667, 0.3565], ["Ga", 0.3333, 0.1667, 0.3565], ["Ga", 0.5, 0.5, 0.3565], ["Ga", 0.6667, 0.8333, 0.3565], ["Ga", 0.5, 0.0, 0.3565], ["Ga", 0.6667, 0.3333, 0.3565], ["Ga", 0.8333, 0.6667, 0.3565], ["Ga", 0.8333, 0.1667, 0.3565], ["N", 0.1667, 0.6667, 0.3436], ["N", 0.3333, 1.0, 0.3436], ["N", 0.1667, 0.1667, 0.3436], ["N", 0.3333, 0.5, 0.3436], ["N", 0.5, 0.8333, 0.3436], ["N", 0.5, 0.3333, 0.3436], ["N", 0.6667, 0.6667, 0.3436], ["N", 0.8333, 1.0, 0.3436], ["N", 0.6667, 0.1667, 0.3436], ["N", 0.8333, 0.5, 0.3436], ["N", 0.0, 0.8333, 0.3436], ["N", 1.0, 0.3333, 0.3436], ["H", 0.3333, 1.0, 0.323], ["H", 0.1667, 0.1667, 0.323], ["H", 0.3333, 0.5, 0.323], ["H", 0.5, 0.8333, 0.323], ["H", 0.6667, 0.6667, 0.323], ["H", 0.6667, 0.1667, 0.323], ["H", 0.8333, 0.5, 0.323], ["H", 0.0, 0.8333, 0.323], ["H", 1.0, 0.3333, 0.323], ["Ga", 0.0001, 0.5028, 0.0007], ["Ga", 0.1689, 0.8344, 0.0007], ["Ga", 0.9964, 0.9995, 0.9981], ["Ga", 0.1661, 0.3334, 0.0017], ["Ga", 0.3348, 0.667, 0.0005], ["Ga", 0.3331, 0.1643, 0.9993], ["Ga", 0.5057, 0.498, 0.9997], ["Ga", 0.6669, 0.834, 0.0012], ["Ga", 0.4973, 0.9948, 0.0013], ["Ga", 0.6684, 0.3307, 0.9986], ["Ga", 0.8343, 0.6666, 0.0004], ["Ga", 0.832, 0.163, 0.9997], ["N", 0.168, 0.6664, 0.0136], ["N", 0.3327, 0.9992, 0.0135], ["N", 0.1653, 0.1652, 0.0119], ["N", 0.3384, 0.5004, 0.0124], ["N", 0.499, 0.83, 0.0139], ["N", 0.5012, 0.329, 0.0125], ["N", 0.6688, 0.6673, 0.0129], ["N", 0.8346, 0.0018, 0.0139], ["N", 0.6657, 0.1628, 0.0122], ["N", 0.832, 0.4981, 0.0133], ["N", 0.0017, 0.8364, 0.0124], ["N", 0.9959, 0.3329, 0.0126], ["Ga", 0.167, 0.6668, 0.0526], ["Ga", 0.333, 0.0, 0.0525], ["Ga", 0.1661, 0.1655, 0.0518], ["Ga", 0.3349, 0.5007, 0.0521], ["Ga", 0.4999, 0.8328, 0.0528], ["Ga", 0.5003, 0.3324, 0.0519], ["Ga", 0.6671, 0.6668, 0.0522], ["Ga", 0.8341, 0.0007, 0.0525], ["Ga", 0.6668, 0.1666, 0.052], ["Ga", 0.8327, 0.4995, 0.0523], ["Ga", 0.0002, 0.8343, 0.0519], ["Ga", 0.9986, 0.3331, 0.0523], ["N", 0.0, 0.5, 0.0653], ["N", 0.1667, 0.8333, 0.0653], ["N", 0.0, 0.0, 0.0653], ["N", 0.1667, 0.3333, 0.0653], ["N", 0.3333, 0.6667, 0.0653], ["N", 0.3333, 0.1667, 0.0653], ["N", 0.5, 0.5, 0.0653], ["N", 0.6667, 0.8333, 0.0653], ["N", 0.5, 0.0, 0.0653], ["N", 0.6667, 0.3333, 0.0653], ["N", 0.8333, 0.6667, 0.0653], ["N", 0.8333, 0.1667, 0.0653], ["Ga", 0.0, 0.5, 0.1048], ["Ga", 0.1667, 0.8333, 0.1048], ["Ga", 0.0, 0.0, 0.1048], ["Ga", 0.1667, 0.3333, 0.1048], ["Ga", 0.3333, 0.6667, 0.1048], ["Ga", 0.3333, 0.1667, 0.1048], ["Ga", 0.5, 0.5, 0.1048], ["Ga", 0.6667, 0.8333, 0.1048], ["Ga", 0.5, 0.0, 0.1048], ["Ga", 0.6667, 0.3333, 0.1048], ["Ga", 0.8333, 0.6667, 0.1048], ["Ga", 0.8333, 0.1667, 0.1048], ["N", 0.1667, 0.6667, 0.1177], ["N", 0.3333, 1.0, 0.1177], ["N", 0.1667, 0.1667, 0.1177], ["N", 0.3333, 0.5, 0.1177], ["N", 0.5, 0.8333, 0.1177], ["N", 0.5, 0.3333, 0.1177], ["N", 0.6667, 0.6667, 0.1177], ["N", 0.8333, 1.0, 0.1177], ["N", 0.6667, 0.1667, 0.1177], ["N", 0.8333, 0.5, 0.1177], ["N", 0.0, 0.8333, 0.1177], ["N", 1.0, 0.3333, 0.1177], ["Ga", 0.1667, 0.6667, 0.1572], ["Ga", 0.3333, 1.0, 0.1572], ["Ga", 0.1667, 0.1667, 0.1572], ["Ga", 0.3333, 0.5, 0.1572], ["Ga", 0.5, 0.8333, 0.1572], ["Ga", 0.5, 0.3333, 0.1572], ["Ga", 0.6667, 0.6667, 0.1572], ["Ga", 0.8333, 1.0, 0.1572], ["Ga", 0.6667, 0.1667, 0.1572], ["Ga", 0.8333, 0.5, 0.1572], ["Ga", 0.0, 0.8333, 0.1572], ["Ga", 1.0, 0.3333, 0.1572], ["N", 0.0, 0.5, 0.1701], ["N", 0.1667, 0.8333, 0.1701], ["N", 0.0, 0.0, 0.1701], ["N", 0.1667, 0.3333, 0.1701], ["N", 0.3333, 0.6667, 0.1701], ["N", 0.3333, 0.1667, 0.1701], ["N", 0.5, 0.5, 0.1701], ["N", 0.6667, 0.8333, 0.1701], ["N", 0.5, 0.0, 0.1701], ["N", 0.6667, 0.3333, 0.1701], ["N", 0.8333, 0.6667, 0.1701], ["N", 0.8333, 0.1667, 0.1701], ["Ga", 0.0, 0.5, 0.2096], ["Ga", 0.1667, 0.8333, 0.2096], ["Ga", 0.0, 0.0, 0.2096], ["Ga", 0.1667, 0.3333, 0.2096], ["Ga", 0.3333, 0.6667, 0.2096], ["Ga", 0.3333, 0.1667, 0.2096], ["Ga", 0.5, 0.5, 0.2096], ["Ga", 0.6667, 0.8333, 0.2096], ["Ga", 0.5, 0.0, 0.2096], ["Ga", 0.6667, 0.3333, 0.2096], ["Ga", 0.8333, 0.6667, 0.2096], ["Ga", 0.8333, 0.1667, 0.2096], ["N", 0.1667, 0.6667, 0.2225], ["N", 0.3333, 1.0, 0.2225], ["N", 0.1667, 0.1667, 0.2225], ["N", 0.3333, 0.5, 0.2225], ["N", 0.5, 0.8333, 0.2225], ["N", 0.5, 0.3333, 0.2225], ["N", 0.6667, 0.6667, 0.2225], ["N", 0.8333, 1.0, 0.2225], ["N", 0.6667, 0.1667, 0.2225], ["N", 0.8333, 0.5, 0.2225], ["N", 0.0, 0.8333, 0.2225], ["N", 1.0, 0.3333, 0.2225], ["H", 0.3333, 1.0, 0.2431], ["H", 0.1667, 0.1667, 0.2431], ["H", 0.3333, 0.5, 0.2431], ["H", 0.5, 0.8333, 0.2431], ["H", 0.6667, 0.6667, 0.2431], ["H", 0.6667, 0.1667, 0.2431], ["H", 0.8333, 0.5, 0.2431], ["H", 0.0, 0.8333, 0.2431], ["H", 1.0, 0.3333, 0.2431], ["O", 0.3117, 0.4662, 0.9192], ["Nb", 0.3582, 0.8505, 0.9366], ["O", 0.5008, 0.5485, 0.6048], ["O", 0.1538, 0.5594, 0.8712], ["N", 0.3137, 0.6543, 0.6042], ["O", 0.7152, 0.606, 0.8559], ["O", 0.1787, 0.6166, 0.7515], ["O", 0.8631, 0.6602, 0.9639], ["O", 0.8424, 0.2835, 0.7883], ["O", 0.9157, 0.7727, 0.824], ["O", 0.406, 0.1617, 0.6029], ["N", 0.4808, 0.2959, 0.9194], ["Si", 0.6425, 0.884, 0.8989], ["Nb", 0.814, 0.3005, 0.9358], ["O", 0.2094, 0.6681, 0.9185], ["N", 0.622, 0.7877, 0.6916], ["O", 0.0064, 0.6975, 0.9197], ["O", 0.7803, 0.9606, 0.9185], ["Nb", 0.9891, 0.6877, 0.6223], ["Nb", 0.7408, 0.1789, 0.868], ["O", 0.9072, 0.3722, 0.8742], ["Nb", 0.5066, 0.3966, 0.7759], ["N", 0.9527, 0.5953, 0.6558], ["Si", 0.2292, 0.2066, 0.7866], ["O", 0.3382, 0.9968, 0.9218], ["O", 0.161, 0.0574, 0.8017], ["Nb", 0.976, 0.9062, 0.7956], ["Si", 0.8591, 0.6339, 0.8427], ["Nb", 0.6751, 0.6749, 0.6238], ["N", 0.8891, 0.0119, 0.7987], ["O", 0.7949, 0.8533, 0.6461], ["O", 0.4698, 0.4645, 0.8755], ["Nb", 0.9847, 0.4604, 0.6694], ["O", 0.6733, 0.5325, 0.7901], ["O", 0.602, 0.2915, 0.7742], ["O", 0.3356, 0.7116, 0.7085], ["O", 0.6782, 0.6199, 0.6604], ["O", 0.0198, 0.4031, 0.9206], ["O", 0.8964, 0.544, 0.763], ["Si", 0.7499, 0.7755, 0.6758], ["O", 0.0126, 0.5338, 0.9625], ["N", 0.1634, 0.2929, 0.8721], ["N", 0.6962, 0.324, 0.9606], ["O", 0.9649, 0.6477, 0.8668], ["Nb", 0.3544, 0.8351, 0.6219], ["O", 0.6826, 0.5841, 0.91], ["O", 0.8899, 0.1939, 0.8406], ["O", 0.1903, 0.3474, 0.6019], ["O", 0.1493, 0.841, 0.7304], ["O", 0.1107, 0.2451, 0.7787], ["Nb", 0.0138, 0.5658, 0.8953], ["Nb", 0.3109, 0.3322, 0.8957], ["O", 0.956, 0.9974, 0.9619], ["Nb", 0.0747, 0.3793, 0.856], ["O", 0.6847, 0.845, 0.604], ["O", 0.1862, 0.8135, 0.6029], ["Nb", 0.4918, 0.8332, 0.6858], ["Si", 0.8146, 0.007, 0.6174], ["O", 0.4863, 0.9563, 0.6], ["O", 0.8163, 0.287, 0.6706], ["O", 0.9939, 0.5494, 0.601], ["O", 0.3203, 0.1417, 0.9632], ["Si", 0.3729, 0.2948, 0.6614], ["O", 0.0577, 0.873, 0.6382], ["Nb", 0.6332, 0.4426, 0.9367], ["O", 0.6702, 0.3589, 0.6027], ["Si", 0.0069, 0.6781, 0.952], ["N", 0.3636, 0.2873, 0.6958], ["Nb", 0.9505, 0.2097, 0.8027], ["Nb", 0.2861, 0.3034, 0.7259], ["O", 0.5026, 0.8568, 0.9155], ["Nb", 0.0443, 0.926, 0.7178], ["Si", 0.1938, 0.98, 0.6552], ["O", 0.156, 0.808, 0.9631], ["O", 0.4339, 0.7661, 0.6502], ["O", 0.5496, 0.4906, 0.9641], ["O", 0.0635, 0.5267, 0.7039], ["O", 0.1065, 0.3827, 0.8189], ["O", 0.1508, 0.9612, 0.6869], ["O", 0.7833, 0.0624, 0.6465], ["O", 0.6241, 0.2051, 0.85], ["O", 0.8192, 0.451, 0.9156], ["O", 0.7923, 0.1193, 0.5996], ["Nb", 0.1945, 0.5044, 0.9406], ["O", 0.5994, 0.1516, 0.6368], ["O", 0.8743, 0.8175, 0.698], ["Si", 0.2063, 0.5735, 0.7216], ["O", 0.8422, 0.5035, 0.8235], ["O", 0.9628, 0.8449, 0.7587], ["O", 0.4593, 0.9537, 0.9653], ["O", 0.6154, 0.7413, 0.8848], ["O", 0.2256, 0.4373, 0.7212], ["O", 0.3542, 0.427, 0.6524], ["Si", 0.8132, 0.9864, 0.9509], ["Si", 0.5455, 0.2471, 0.6215], ["N", 0.8182, 0.6685, 0.6049], ["O", 0.1269, 0.4676, 0.6479], ["O", 0.1025, 0.1108, 0.7244], ["O", 0.1581, 0.371, 0.966], ["O", 0.4646, 0.4557, 0.7445], ["O", 0.3068, 0.9267, 0.6509], ["O", 0.1327, 0.7928, 0.7911], ["O", 0.5158, 0.3234, 0.6468], ["O", 0.6761, 0.8638, 0.9653], ["O", 0.8287, 0.1454, 0.96], ["Nb", 0.2789, 0.4904, 0.6248], ["O", 0.363, 0.3328, 0.8027], ["Si", 0.341, 0.1422, 0.9313], ["Si", 0.6218, 0.5996, 0.8816], ["Si", 0.6984, 0.1346, 0.6584], ["O", 0.7113, 0.1797, 0.9086], ["O", 0.3206, 0.6687, 0.9627], ["O", 0.6635, 0.9836, 0.8732], ["O", 0.595, 0.0341, 0.6824], ["Nb", 0.7813, 0.4225, 0.789], ["O", 0.2498, 0.1444, 0.6496], ["Nb", 0.0803, 0.7144, 0.7598], ["O", 0.2207, 0.1543, 0.914], ["O", 0.9582, 0.0185, 0.6053], ["O", 0.3132, 0.2054, 0.7592]]}, "definitions": "The barrier for holes is the channel's valence edge less the insulator's, and that for electrons is the insulator's conduction edge less the channel's. By our own rule, the glass's valence edge passes over one filled level for every 20 anions, which in oxides usually puts it 0.2 to 0.7 eV under the highest, and with nitrogen can put it further. Its conduction edge passes over up to as many empty levels that are spread over fewer than ten atoms.", "run_times": ["r²SCAN and HSE06 on the channel's crystal (4 atoms): 11 s on 16 vCPUs (Intel Xeon).", "melt, quench and vibrations of the glass with PET-MAD, 6 runs (102 atoms): 2,163 to 2,194 s each on 4 vCPUs (AMD EPYC).", "r²SCAN relaxation of the glass in the DFT code, 6 runs (102 atoms): 288 to 821 s each on 16 vCPUs (Intel Xeon).", "levels of the glass in the DFT code, once with HSE06 and twice with dielectric-dependent PBE0, 6 runs (102 atoms): 334 to 805 s each on 16 vCPUs (Intel Xeon).", "melt and quench of the insulator on the channel with PET-MAD, 10 runs (288 atoms): 973 to 1,496 s each on 16 vCPUs (AMD EPYC, Intel Xeon).", "r²SCAN relaxation of the stack in the DFT code, 10 runs (378 atoms): 355 to 1,874 s each on 16 vCPUs (Intel Xeon)."]}